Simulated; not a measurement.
{"formula": "NiSi", "space_group": "Pnma", "property": "dilute substitutional solute", "of": {"solute": "Al"}, "method": {"name": "r²SCAN supercell, relaxed in a fixed cell and corrected for its strain", "program": "dft", "known_error": "In pure non-magnetic metals, plain r²SCAN missed 22 measured heats of solution by 0.13 eV on average and up to 0.5, 32 changes of volume by 0.6 Å³ and up to 3.8, with transition metals' the worst, and 18 bindings with a vacancy by 0.07 eV and up to 0.2, and all three heats at saturation were 0.3 to 0.7 eV too high; no compound was checked."}, "notes": ["One atom of Al took the place of one of Si or Ni in a supercell of 64 atoms that repeats every 10.1 Å, and the atoms were relaxed in the fixed cell. Each of two unlike sites was calculated.", "No site between the atoms was calculated. Each relaxation kept its starting symmetry, so a lower form with less would have been missed. Zero-point motion and the entropy of vibrations are left out."], "caution": "The crystal's structure or ground state is in some doubt; see the notes after the results.", "structure": {"cell": {"a": 5.104, "b": 3.354, "c": 5.558}, "sites": [["Ni", "4c", 0.0078, 0.25, 0.1888], ["Si", "4c", 0.1787, 0.25, 0.5841]], "relaxed_in": "r²SCAN", "starting_structure": "a measured one from the Crystallography Open Database"}, "values": {"replaces": "Si", "heat_of_solution_from_its_element_eV": -0.48, "chemical_potential_of_the_replaced_atom_for_that_heat_from_its_element_eV": -0.31, "heat_of_solution_at_saturation_eV": 0.26, "change_of_volume_Å3_per_solute_atom": 1.4}, "ground_state": {"method": "r²SCAN", "program": "dft", "energy_above_hull_meV_per_atom": 0, "magnetic_order": "none"}, "notes_on_the_results": {"notes": ["Its heat of solution on Si is −0.48 eV, counted from fcc Al (space group Fm-3m), so dissolving it gives off heat. That is for the growth of the host that favours the solute most, with a chemical potential, counted from the element at 0 K, of −0.31 eV for Si, in equilibrium with solid Ni₂Si from the Materials Project. It would be 1.38 eV on Ni, in the growth that favours each. At saturation the heat on Si is 0.26 eV, with chemical potentials, counted from the elements at 0 K, of −0.70 eV for Al and −0.27 eV for Si, in equilibrium with solid Ni₂AlSi from Alexandria. The higher that is, the less dissolves.", "Relaxing moves the nearest atoms: 6 Ni by 0.07 Å outwards on average; 2 Si by under 0.01 Å on average. By the cell's stress and the host's bulk modulus, each atom of Al would swell the crystal by 1.4 Å³, or 11% of a mean atom's volume. No moment was put on the solute.", "The remaining notes are on the crystal's structure and ground state.", "Learned potentials relaxed some other structures of this formula and put them higher, and DFT didn't calculate them, so one may still be lower."]}, "run_times": {"this_property": ["Choice of a supercell: 2 s on 16 vCPUs (Intel Xeon).", "r²SCAN single point, 6 runs: from 8 s (8 atoms, 1,536 k-points) to 3.5 min (64 atoms, 192 k-points) on 16 vCPUs (AMD EPYC), summing to 9.7 min.", "r²SCAN single point (8 atoms, 1,536 k-points): 13 s on 4 vCPUs (AMD EPYC).", "r²SCAN relaxation in a fixed cell, 4 runs (64 atoms, 3×3×3 k-mesh): from 47 s (4 steps) to 61 s (5 steps) on 16 vCPUs (AMD EPYC), summing to 3.6 min.", "Together these used 3.6 vCPU-hours.", "Its runs, timed or not, include those on the perfect crystal, but not any shared ones behind its elements' energies and its competing phases."]}}